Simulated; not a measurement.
{"formula": "BiNiSc2O6", "space_group": "R3", "property": "band gap and magnetic moments under pressure", "method": {"name": "r²SCAN+U (U = 2.4 eV on Ni), from cells of slightly less and more volume with the shape and atoms relaxed, at 0 K", "program": "dft", "known_error": "In our tests of r²SCAN on nine mostly stiff crystals without moments, the gap's dE/d ln V was on average 1.0 eV from the measured one and its dE/dP 7 meV per GPa, though a soft crystal's error per GPa can be many times that, and those tests say nothing of a magnet's slopes."}, "notes": ["The slopes leave out spin–orbit coupling, which can change them.", "The remaining notes are on the crystal's structure and ground state.", "In our tests on oxides of divalent Mn or Ni, the gap in r²SCAN with a U was mostly too narrow, by up to 1.8 eV.", "r²SCAN+U can choose the wrong magnetic order, or give one to a crystal that really has none."], "caution": "Some of these results are doubtful; see the notes after them.", "values": {"gap_slope_with_pressure_meV_per_GPa": -1.1, "gap_slope_with_log_volume_eV": 0.17, "least_direct_gap_slope_with_log_volume_eV": 0.1, "log_moment_slope_with_log_volume": 0.24, "hydrostatic_bulk_modulus_GPa": 158}, "structure": {"cell": {"a": 5.413, "c": 14.401}, "sites": [["Bi", "3a", 0, 0, 0], ["Ni", "3a", 0, 0, 0.4884], ["Sc", "3a", 0, 0, 0.2792], ["Sc", "3a", 0, 0, 0.7883], ["O", "9b", 0.0058, 0.6986, 0.886], ["O", "9b", 0.0279, 0.3, 0.389]], "relaxed_in": "r²SCAN+U (U = 2.4 eV on Ni)", "starting_structure": "a calculated one from the Alexandria database"}, "ground_state": {"method": "r²SCAN+U", "program": "dft", "energy_above_hull_meV_per_atom": 114, "band_gap_eV": 0.42, "band_gap_with_spin_orbit_eV": 0.41, "magnetic_order": "antiferromagnetic"}, "notes_on_the_results": {"notes": ["With 2% less and more volume (steps of 0.02 in ln V), and the shape and atoms relaxed, in the same magnetic order, the pressure changes by +3.28 and −3.02 GPa, which is a bulk modulus of 158 GPa. Each 1% of volume changes a by 0.27% and c by 0.47%.", "The r²SCAN+U gap changes by −4 meV when squeezed and by +3 meV when stretched, so dE/d ln V is 0.17 eV and dE/dP is −1.1 meV per GPa.", "The least direct gap changes by −2 meV when squeezed and by +2 meV when stretched, so its dE/d ln V is 0.10 eV and its dE/dP is −0.6 meV per GPa.", "The integral of the spin density's size, which is 0.27 μB per atom, changes by −0.50% when squeezed and by +0.46% when stretched, so d ln m/d ln V is 0.24.", "A slope of under 1 eV in the volume is within the method's error, so even its sign is unsure."]}, "run_times": {"this_property": ["r²SCAN+U relaxation in a fixed cell, 5 runs (20 atoms, 196 k-points, spin-polarised): from 14 s (1 step) to 46 s (5 steps) on 16 vCPUs (AMD EPYC), summing to 2.6 min.", "r²SCAN+U single point with band energies, 3 runs (20 atoms, 196 k-points, spin-polarised): from 18 s (bands at 27 k-points) to 28 s (bands at 43 k-points) on 16 vCPUs (AMD EPYC), summing to 73 s.", "Together these used 62 vCPU-minutes."]}}